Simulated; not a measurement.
{"conductor": "NbSi2 (C40)", "space_group": "P6_222 (180)", "shape": "a free-standing wire along [0001]", "atoms_in_the_bare_cut's_repeat": "Nb5Si10", "nominal_diameter_nm_at_r²SCAN's_lattice": 0.65, "series": ["The wires of NbSi2 (C40) along [0001]"], "about": "The ballistic conductance counts the channels that are open along the current, with the atoms at rest. It's the most that this perfect periodic structure could pass, with ideal contacts, and isn't a resistivity: a real line conducts far less once it's longer than a mean free path, and roughness can scatter its surface's states most.", "method": "Plane-wave PAW DFT in VASP, in r²SCAN, PBEsol, RPBE and PBEsol+SOC, at 450 eV, with the datasets Si and Nb_pv, about 11 Å of vacuum and no dipole correction. The structure is r²SCAN's, and in PBEsol and RPBE it's scaled evenly to that method's own bulk volume, without being relaxed again. PBEsol+SOC adds spin–orbit coupling to PBEsol's converged potential, without further self-consistency. The self-consistent run, which gives the work function, has a Gaussian smearing of 0.06 eV, and k-points that span 60 Å or more. In its fixed potential we took the bands and their slopes at 31 k-points in r²SCAN, on a mesh that is 4 times as fine near the Fermi level. Our own script then continued each level linearly across its cell of that mesh, found the chemical potential at 300 K, and averaged the number of open channels over the electrons' energies. The bulk's values are calculated likewise, along the same direction. The nominal diameter and cross-section are those of a cylinder that holds the conductor's atoms at the bulk's mean volume for an atom. The excess energy is at 0 K, over as much of the bulk crystal as its atoms make. 1 fΩ m² is 10⁻¹⁵ Ω m², and one quantum is 77.5 µS.", "structure_found_by": "Of the round cuts of about this diameter through the crystal, we took the one that breaks the fewest bonds for its girth and keeps near the formula, by a count of bonds and not by DFT. It keeps r²SCAN's bulk lattice along its axis, in the shortest repeat. PBEsol relaxed all its atoms, both as cut and from a shaken start with no symmetry. The shaken one ended 0.133 eV lower, and r²SCAN then relaxed that. Longer repeats and other packings weren't searched, so it needn't be the lowest form, and a real wire might reconstruct or break up. r²SCAN's relaxation has 0.1 eV of smearing, and k-points that span 80 Å or more. With those it also tried a start with parallel moments and one with mixed signs. No moment of 0.1 μB stayed that lowers the cell by 3 meV, so the final runs start with no spin. r²SCAN was also searched again with its final run's settings, from parallel and mixed moments, and the lowest settled state is taken if it's over 3 meV lower, in that method alone and with no further relaxation.", "tests": "Our sums gave free electrons' exact conductance within 1% in one, two and three dimensions, but they can miscount at a node or a small gap, usually upwards, unless the mesh there is very fine. Several metals' bulk conductances are within about 1% of those that a second code, our DFT code, gave by another method, and CoSi's and CuAl2's within 3%. A finer mesh moved most tested bulks' by at most about 1%. In six wires, of Cu, Ru, Mo, NiAl, CoSi and NbAs, a cutoff of 600 eV, 5 Å more vacuum or denser k-points in the self-consistent run moved r²SCAN's conductance by at most 1.3%, its excess energy by 0.2% and its work function by 0.09 eV (2%). Two other settings matter more. ", "lab_check": "The conductance hasn't been checked against measurements. The work functions missed our check, on 24 clean faces of ten elements, in films of 1.5 nm or more, against Derry, Kern and Worth's recommended values (as arXiv:1902.07811 quotes them). On average r²SCAN's were 0.28 eV (5.9%) off, PBEsol's 0.20 eV (4.2%) and RPBE's 0.41 eV (8.7%), mostly too low, where our mark was 5%. Their changes between faces were 38 to 43% off, against a mark of 35%, though about 89% had the right sign.", "doubts": ["Some of these results are doubtful; see the notes after them."], "results": {"r²SCAN": {"ballistic_conductance_along": {"[0001]": {"in_quanta_of_2e2_over_h": 2.48, "per_area_of_the_cross_section_per_fOhm_m2": 0.576, "the_bulk's_per_fOhm_m2": 0.338, "over_the_bulk's": 1.7, "quanta_with_the_chemical_potential_shifted_by_eV": {"-0.2": 2.85, "-0.1": 2.87, "+0.1": 2.8, "+0.2": 2.46}, "conductivity_over_the_bulk's_if_all_states_had_one_lifetime": 1.39}}, "density_of_states_at_the_chemical_potential_per_eV_and_atom_of_the_conductor": 0.308, "the_bulk's_density_of_states": 0.327, "work_function_eV": 4.55, "excess_energy_eV_per_atom": 1.092, "excess_energy_per_nominal_surface_J_m2": 1.95}, "PBEsol": {"lengths_scaled_by": 0.9958, "ballistic_conductance_along": {"[0001]": {"in_quanta_of_2e2_over_h": 2.87, "per_area_of_the_cross_section_per_fOhm_m2": 0.673, "the_bulk's_per_fOhm_m2": 0.351, "over_the_bulk's": 1.91, "quanta_with_the_chemical_potential_shifted_by_eV": {"-0.2": 2.67, "-0.1": 2.94, "+0.1": 3.0, "+0.2": 2.17}, "conductivity_over_the_bulk's_if_all_states_had_one_lifetime": 1.51}}, "density_of_states_at_the_chemical_potential_per_eV_and_atom_of_the_conductor": 0.376, "the_bulk's_density_of_states": 0.353, "work_function_eV": 4.53, "excess_energy_eV_per_atom": 1.219, "excess_energy_per_nominal_surface_J_m2": 2.19}, "RPBE": {"lengths_scaled_by": 1.0076, "ballistic_conductance_along": {"[0001]": {"in_quanta_of_2e2_over_h": 2.83, "per_area_of_the_cross_section_per_fOhm_m2": 0.647, "the_bulk's_per_fOhm_m2": 0.34, "over_the_bulk's": 1.9, "quanta_with_the_chemical_potential_shifted_by_eV": {"-0.2": 2.71, "-0.1": 2.96, "+0.1": 2.81, "+0.2": 2.16}, "conductivity_over_the_bulk's_if_all_states_had_one_lifetime": 1.55}}, "density_of_states_at_the_chemical_potential_per_eV_and_atom_of_the_conductor": 0.364, "the_bulk's_density_of_states": 0.365, "work_function_eV": 4.42, "excess_energy_eV_per_atom": 0.971, "excess_energy_per_nominal_surface_J_m2": 1.7}, "PBEsol+SOC": {"lengths_scaled_by": 0.9958, "ballistic_conductance_along": {"[0001]": {"in_quanta_of_2e2_over_h": 2.59, "per_area_of_the_cross_section_per_fOhm_m2": 0.607, "the_bulk's_per_fOhm_m2": 0.351, "over_the_bulk's": 1.73, "quanta_with_the_chemical_potential_shifted_by_eV": {"-0.2": 2.65, "-0.1": 2.89, "+0.1": 3.0, "+0.2": 2.11}, "conductivity_over_the_bulk's_if_all_states_had_one_lifetime": 1.3}}, "density_of_states_at_the_chemical_potential_per_eV_and_atom_of_the_conductor": 0.37, "the_bulk's_density_of_states": 0.354}}, "agreement_on_the_conductance_per_area": {"[0001]": {"range_across_methods_as_percent_of_their_mean": 15, "it_is": "above the bulk's in every method"}}, "inside_the_wire": {"about": "In r²SCAN. The shares of the conductance along [0001] weigh each state by its projections on the atoms' spheres, which favour d orbitals.", "a_bond_joins_atoms_of_the_ideal_cut_within_A": 3.14, "percent_of_the_bulk's_bonds_lost": 41, "mean_change_in_a_bond's_length_percent": 4.2, "widest_distance_across_between_nuclei_A": 5.9, "percent_of_atoms_that_lost_a_bond": 93, "percent_of_the_conductance_on_those": 92}, "structure_in_r²SCAN": {"repeat_A": [[6.5891, 0.0, 0.0]], "currents'_directions": {"[0001]": [1.0, 0.0, 0.0]}, "atoms_A": [["Nb", 3.325, 4.174, 7.214], ["Si", 5.017, 6.011, 6.411], ["Si", 1.667, 3.969, 5.112], ["Si", 5.141, 2.105, 7.773], ["Si", 1.384, 4.324, 9.232], ["Nb", 0.828, 5.627, 7.025], ["Nb", 5.821, 3.569, 5.73], ["Si", 3.835, 4.428, 4.371], ["Si", 2.825, 6.305, 5.554], ["Nb", 1.111, 2.518, 7.397], ["Nb", 5.49, 4.535, 8.741], ["Si", 3.443, 2.189, 5.516], ["Si", 2.888, 6.256, 8.728], ["Si", 3.142, 2.292, 9.14], ["Si", 3.46, 4.403, 10.306]]}, "notes_on_the_results": {"doubts": ["An atom moved by 1.0 Å from the ideal cut, so this has partly rebuilt itself, and may no longer have the named faces or the crystal's packing."]}, "run_times": ["r²SCAN relaxation of a bulk crystal, in VASP, 2 runs (9 atoms): 94 to 308 s each on 16 vCPUs (AMD EPYC).", "r²SCAN bands of a bulk crystal, in VASP (9 atoms): 323 s on 32 vCPUs (AMD EPYC).", "PBEsol relaxation of a bulk crystal, in VASP, 2 runs (9 atoms): 70 to 167 s each on 16 vCPUs (AMD EPYC).", "PBEsol bands of a bulk crystal, in VASP (9 atoms): 148 s on 32 vCPUs (AMD EPYC).", "RPBE relaxation of a bulk crystal, in VASP, 2 runs (9 atoms): 39 to 211 s each on 16 vCPUs (AMD EPYC).", "RPBE bands of a bulk crystal, in VASP (9 atoms): 191 s on 32 vCPUs (Intel Xeon).", "PBEsol bands with spin–orbit coupling of a bulk crystal, in VASP (9 atoms): 907 s on 32 vCPUs (AMD EPYC).", "PBEsol relaxation of a wire, in VASP, which ended unfinished, 2 runs (15 atoms): 592 to 948 s each on 32 vCPUs (AMD EPYC, Intel Xeon).", "PBEsol relaxation of a wire, in VASP, 2 runs (15 atoms): 332 to 643 s each on 32 vCPUs (AMD EPYC, Intel Xeon).", "r²SCAN relaxation of a wire, in VASP (15 atoms): 464 s on 32 vCPUs (AMD EPYC).", "r²SCAN single point of a wire, in VASP, 4 runs (15 atoms): 258 to 817 s each on 32 vCPUs (AMD EPYC).", "r²SCAN bands of a wire, in VASP (15 atoms): 503 s on 32 vCPUs (AMD EPYC).", "r²SCAN single point of a bulk crystal, in VASP (9 atoms): 82 s on 16 vCPUs (Intel Xeon).", "PBEsol bands of a wire, in VASP (15 atoms): 229 s on 32 vCPUs (Intel Xeon).", "PBEsol single point of a bulk crystal, in VASP (9 atoms): 48 s on 16 vCPUs (AMD EPYC).", "RPBE bands of a wire, in VASP (15 atoms): 368 s on 32 vCPUs (AMD EPYC).", "RPBE single point of a bulk crystal, in VASP (9 atoms): 48 s on 16 vCPUs (AMD EPYC).", "PBEsol bands with spin–orbit coupling of a wire, in VASP (15 atoms): 977 s on 32 vCPUs (AMD EPYC)."]}